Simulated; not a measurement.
{"formula": "LiFeO2", "space_group": "R-3m", "property": "electric field gradients and quadrupole couplings", "method": {"name": "r²SCAN+U (U = 2.5 eV on Fe)", "program": "dft", "known_error": "In our tests on 74 crystals, none a known magnet or with a U, 83 quadrupole couplings lay typically 10% from the measured ones, but small ones can be far off, and in four salts with nearly degenerate d orbitals Fe's Mössbauer splittings were mostly 1.6 to 3 times too large."}, "notes": ["The gradients are for atoms at rest. Vzz is the tensor's principal value of largest size. A coupling is the size of eQVzz/h, for the isotope's tabulated quadrupole moment Q (Stone, IAEA, INDC(NDS)-0833, 2021).", "The gradients are those of the magnetic state, whose order, uneven filling of the orbitals or slight distortion can give a site a gradient or an asymmetry that the structure's symmetry forbids. Where it makes a site's atoms differ, the largest is given. An NQR line leaves out the hyperfine field of that order, which would split it.", "The remaining notes are on the crystal's structure and ground state.", "A real form can lie above another if it is made at high pressure or temperature. DFT can also misrank two forms, as r²SCAN puts rutile above anatase, and hcp Co above bcc.", "In our tests on oxides, the gap in r²SCAN with a U missed measured ones by 0.5 eV on average, and was about as often too wide as too narrow.", "r²SCAN+U can choose the wrong magnetic order, or give one to a crystal that really has none."], "caution": "The crystal's structure or ground state is in some doubt; see the notes after the results.", "structure": {"cell": {"a": 2.956, "c": 14.511}, "sites": [["Li", "3a", 0, 0, 0], ["Fe", "3b", 0, 0, 0.5], ["O", "6c", 0, 0, 0.2435]], "relaxed_in": "r²SCAN+U (U = 2.5 eV on Fe)", "starting_structure": "a calculated one from the Materials Project"}, "values": {"sites": {"Li": {"Vzz_1e21_V_per_m2": 0.048, "asymmetry": 0.0, "Vzz_axis": "along c", "isotope": "7Li", "quadrupole_coupling_size_MHz": 0.046, "highest_NQR_line_MHz": 0.023}, "Fe": {"Vzz_1e21_V_per_m2": 1.3, "asymmetry": 0.0}, "O": {"Vzz_1e21_V_per_m2": -0.78, "asymmetry": 0.0, "isotope": "17O", "quadrupole_coupling_size_MHz": 0.481, "highest_NQR_line_MHz": 0.144}}}, "ground_state": {"method": "r²SCAN+U", "program": "dft", "energy_above_hull_meV_per_atom": 27, "magnetic_order": "antiferromagnetic"}, "notes_on_the_results": {"notes": ["The remaining notes are on the crystal's structure and ground state.", "The crystal lies 27 meV per atom above another structure of this formula, one from the Materials Project in space group I4_1/amd."]}, "run_times": {"this_property": ["r²SCAN+U single point with electric field gradients (8 atoms, 675 k-points, spin-polarised): 14 s on 4 vCPUs (AMD EPYC)."]}}